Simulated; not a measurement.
{"series": "Capture at the levels of W_i in 4H-SiC", "what_changes": "the charge", "about": "These values are gathered from the members' own records, and the series may have further members that aren't given here. A pair of members is compared in the methods that have both. The methods disagree on it if two put it in opposite orders, each by more than any stated margin, and it's otherwise too close to tell if one is within that margin. Signs are counted likewise. A percentage is null where the mean size is within the margin. Agreement between methods doesn't show that they're right.", "quantities": [{"quantity": "the level above the valence band, in eV", "methods_and_checks": ["DFT, in supercells of 120 to 224 sites, with the screened hybrid HSE06, r²SCAN with 1/ε∞ of exact exchange (DD-r²SCAN), the middle-range hybrid HISS and plain r²SCAN. Each has its own band edges and its own curves, along the line between the two charges' minima. A small v is a vacancy. HSE06's levels passed their lab check, missing 55 measured ones, mostly in Si, Ge and GaN, by 0.13 eV on average (10% of the gap), while HISS's and r²SCAN's failed it. HSE06's differences within a host missed by 0.14 eV, nearly their own mean size, its only three in oxides were about 0.4 eV too shallow, and no gate oxide or silicon nitride was checked."], "members": [{"member": "(+4/+3)", "note": "Its own record has further notes. It's outside the gap in r²SCAN.", "HSE06": 0.16, "DD-r²SCAN": 0.2, "HISS": 0.36, "r²SCAN": -0.23}, {"member": "(+3/+2)", "HSE06": 0.6, "DD-r²SCAN": 0.7, "HISS": 0.85, "r²SCAN": 0.24}, {"member": "(+2/+1)", "HSE06": 1.21, "DD-r²SCAN": 1.32, "HISS": 1.48, "r²SCAN": 0.87}, {"member": "(+1/0)", "HSE06": 1.96, "DD-r²SCAN": 2.15, "HISS": 2.41, "r²SCAN": 1.57}], "agreement": {"margin": 0.03, "all methods": {"on_each_pair's_order": {"agree": 6, "disagree": 0}}, "DD-r²SCAN against HSE06": {"on_each_member's_sign": {"agree": 4, "disagree": 0}, "on_each_pair's_order": {"agree": 6, "disagree": 0}, "mean_difference": 0.11, "mean_absolute_difference_as_percent_of_the_mean_size": 11.2, "mean_absolute_difference_in_changes_between_members_as_percent_of_their_mean_size": 7.7}, "HISS against HSE06": {"on_each_member's_sign": {"agree": 4, "disagree": 0}, "on_each_pair's_order": {"agree": 6, "disagree": 0}, "mean_difference": 0.293, "mean_absolute_difference_as_percent_of_the_mean_size": 29.8, "mean_absolute_difference_in_changes_between_members_as_percent_of_their_mean_size": 12.8}, "r²SCAN against HSE06": {"on_each_pair's_order": {"agree": 6, "disagree": 0}, "mean_difference": -0.37, "mean_absolute_difference_as_percent_of_the_mean_size": 37.7}}}, {"quantity": "the mean of the two charges' relaxation energies, in eV", "methods_and_checks": ["DFT, in supercells of 120 to 224 sites, with the screened hybrid HSE06, r²SCAN with 1/ε∞ of exact exchange (DD-r²SCAN), the middle-range hybrid HISS and plain r²SCAN. Each has its own band edges and its own curves, along the line between the two charges' minima. A small v is a vacancy. These missed their lab check: 20 in HSE06, mostly in GaN, were too large by 0.17 eV on average (53% of their mean), as an offset and not a factor, though changes within a host were good to 28%."], "members": [{"member": "(+4/+3)", "note": "Its own record has further notes.", "HSE06": 0.55, "DD-r²SCAN": 0.56, "HISS": 0.62, "r²SCAN": 0.49}, {"member": "(+3/+2)", "HSE06": 0.4, "DD-r²SCAN": 0.41, "HISS": 0.44, "r²SCAN": 0.36}, {"member": "(+2/+1)", "HSE06": 0.45, "DD-r²SCAN": 0.44, "HISS": 0.46, "r²SCAN": 0.42}, {"member": "(+1/0)", "HSE06": 0.42, "DD-r²SCAN": 0.44, "HISS": 0.46, "r²SCAN": 0.4}], "agreement": {"margin": 0.03, "all methods": {"on_each_member's_sign": {"agree": 4, "disagree": 0}, "on_each_pair's_order": {"disagree": 0}}, "DD-r²SCAN against HSE06": {"on_each_member's_sign": {"agree": 4, "disagree": 0}, "on_each_pair's_order": {"disagree": 0}, "mean_difference": 0.0075, "mean_absolute_difference_as_percent_of_the_mean_size": 2.7, "mean_absolute_difference_in_changes_between_members_as_percent_of_their_mean_size": 18.8}, "HISS against HSE06": {"on_each_member's_sign": {"agree": 4, "disagree": 0}, "on_each_pair's_order": {"disagree": 0}, "mean_difference": 0.04, "mean_absolute_difference_as_percent_of_the_mean_size": 8.8, "mean_absolute_difference_in_changes_between_members_as_percent_of_their_mean_size": 37.5}, "r²SCAN against HSE06": {"on_each_member's_sign": {"agree": 4, "disagree": 0}, "on_each_pair's_order": {"agree": 4, "disagree": 0}, "mean_difference": -0.0375, "mean_absolute_difference_as_percent_of_the_mean_size": 8.2, "mean_absolute_difference_in_changes_between_members_as_percent_of_their_mean_size": 27.1}}}, {"quantity": "the classical barrier to capturing a hole, in eV, where the level is in the gap and the curves give one under 2.5", "methods_and_checks": ["DFT, in supercells of 120 to 224 sites, with the screened hybrid HSE06, r²SCAN with 1/ε∞ of exact exchange (DD-r²SCAN), the middle-range hybrid HISS and plain r²SCAN. Each has its own band edges and its own curves, along the line between the two charges' minima. A small v is a vacancy. These missed their lab check: half of 16 in HSE06 were 0.12 to 2.3 eV where the measured activation energy is under 0.09, so a high one doesn't show that the real capture is slow."], "members": [{"member": "(+4/+3)", "note": "Its own record has further notes.", "HSE06": 0.07, "DD-r²SCAN": 0.05, "HISS": 0.02}, {"member": "(+3/+2)", "HSE06": 0.04, "DD-r²SCAN": 0.08, "r²SCAN": 0.01}, {"member": "(+2/+1)"}, {"member": "(+1/0)", "note": "HSE06's, DD-r²SCAN's, HISS's and r²SCAN's rest on an extended curve."}]}]}